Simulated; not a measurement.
{"formula": "Cu3ZnAl2", "space_group": "Imma", "property": "relaxed structure and formation energy", "method": {"name": "r²SCAN", "program": "dft", "known_error": "On alloys and other crystals with few anions or none in our tests, it missed measured formation enthalpies by 0.05 eV per atom and volumes by 1.5% on average. Its competing phases and elements may have used any of our builds. Put on one zero, their energies agreed within 0.13 meV per atom in nine of ten, but about one magnetic run in fifty ended in another state."}, "notes": ["A learned potential took the relaxation's first steps, and DFT finished it. No distortion of lower symmetry was looked for, except any that an order of spins or orbitals brings, so the crystal may be unstable against one.", "The hull is built from a list of measured and predicted phases of these elements, in the same method. Most of those were relaxed by a learned potential and then loosely by DFT, which in a few left the potential's cell as it was.", "In our tests the cohesive energies of 22 transition metals missed by 0.4 eV per atom on average, and a compound carries its elements' errors in proportion.", "The states at the Fermi level are averaged over about 0.1 eV.", "A label such as Cu1 counts that element's sites, in the structure's order.", "The formation energy is relative to fcc Cu, hcp Zn and fcc Al.", "Our list of phases has no other structure of this formula, so none was compared."], "values": {"formation_energy_eV_per_atom": -0.187, "energy_above_hull_meV_per_atom": 19, "cohesive_energy_eV_per_atom": 3.58, "band_gap_eV": 0.0, "states_at_fermi_level_per_eV_per_atom": 0.15, "unenhanced_sommerfeld_coefficient_mJ_per_K2_per_mol_of_atoms": 0.36, "density_g_per_cm3": 6.76, "volume_Å3_per_atom": 12.7, "magnetic_order": "none", "dimensions_of_bonding": 3, "is_polar": false, "nearest_neighbours_Å": {"Cu–Al": 2.54, "Cu–Zn": 2.55}, "neighbours": {"Cu1": "6 Al at 2.55 Å, 2 Zn at 2.56 Å and 6 Cu (2 at 2.90 and 4 at 2.95 Å)", "Cu2": "5 Al at 2.54 Å, 3 Zn (1 at 2.55 and 2 at 2.56 Å) and 6 Cu at 2.87 to 2.97 Å", "Zn": "8 Cu (2 at 2.55 and 6 at 2.56 Å), 4 Al (2 at 2.90 and 2 at 2.96 Å) and 2 Zn at 2.94 Å", "Al1": "8 Cu (6 at 2.54 and 2 at 2.55 Å), 2 Zn at 2.90 Å and 4 Al (2 at 2.96 and 2 at 2.97 Å)", "Al2": "8 Cu (4 at 2.54 and 4 at 2.55 Å), 4 Al (2 at 2.90 and 2 at 2.97 Å) and 2 Zn at 2.96 Å"}, "lowest_mixture_of_other_formulas": [{"formula": "CuAl", "space_group": "C2/m", "share_of_atoms": 0.567, "formation_energy_eV_per_atom": -0.238, "structure_is_from": "the Materials Project"}, {"formula": "Cu5Zn8", "space_group": "I-43m", "share_of_atoms": 0.271, "formation_energy_eV_per_atom": -0.126, "structure_is_from": "the Materials Project"}, {"formula": "Cu9Al4", "space_group": "P-43m", "share_of_atoms": 0.163, "formation_energy_eV_per_atom": -0.23, "structure_is_from": "the Materials Project"}], "energy_above_that_mixture_meV_per_atom": 19}, "structure": {"cell": {"a": 4.181, "b": 5.807, "c": 12.553}, "sites": [["Cu", "4a", 0, 0, 0], ["Cu", "8h", 0, 0.0029, 0.3339], ["Zn", "4e", 0, 0.25, 0.8322], ["Al", "4e", 0, 0.25, 0.1667], ["Al", "4e", 0, 0.25, 0.501]], "relaxed_in": "r²SCAN", "before_relaxation": {"source": "a calculated one from the Alexandria database", "space_group": "Imma", "cell": {"a": 4.197, "b": 5.951, "c": 12.644}, "sites": [["Cu", "4a", 0, 0, 0], ["Cu", "8h", 0, 0.0061, 0.3345], ["Zn", "4e", 0, 0.25, 0.8315], ["Al", "4e", 0, 0.25, 0.1663], ["Al", "4e", 0, 0.25, 0.5022]]}}, "notes_on_the_results": {"notes": ["The relaxed crystal is itself among the listed phases, one from Alexandria.", "No lower state came from starting with parallel spins."]}, "run_times": {"relaxation_and_ground_state": ["The learned potential PET-MAD, first guess at the structure, which DFT may not use (12 atoms): 15 s on 4 vCPUs (AMD EPYC).", "r²SCAN single point, 5 runs (12 atoms): from 6 s (64 k-points, spin-polarised) to 19 s (576 k-points) on 4 vCPUs, summing to 55 s.", "r²SCAN relaxation (12 atoms, 243 k-points, 5 steps): 41 s on 4 vCPUs (Intel Xeon Platinum 8375C).", "r²SCAN relaxation (12 atoms, 576 k-points, 6 steps): 4 s on one H100 GPU.", "r²SCAN single point with band energies (12 atoms, 320 k-points, bands at 249 k-points): 58 s on 4 vCPUs (Intel Xeon Platinum 8124M).", "Together these used 11 vCPU-minutes and 4 s of an H100."]}}